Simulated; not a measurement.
{"step": "Rh(CH2CHCH2)(CO)2* → Rh(CH2CCH2)(CO)2* + H*", "covered_by": "I*, 12 in the cell, or 7.6 a nm²", "face": "MnP-type RhSi(011)", "about": "Part of a network of reactions for the thermal atomic layer deposition of RhSi on itself. The slab was cut from the crystal at rev-vdW-DF2's lattice (a = 5.570, b = 3.107, c = 6.393 Å), and is 7.0 Å thick, with its lowest 50% of atoms held and Si outermost. In rev-vdW-DF2 it had the lowest surface energy of 38 endings of 9 low-index faces that aren't polar, each in its smallest cell, at chemical potentials midway between those of the film's equilibria with its two neighbouring solids. In rev-vdW-DF2's tests of this slab with Cl, CO and an adatom, a finer k-mesh than the energies' moved an energy of adsorption by up to 0.02 eV (1.2%), and more held layers by 0.05 eV (3.8%), where the percentages are of those energies' mean size. The film is taken to be this form of the crystal, though it may grow in another, or be amorphous.", "method": "Plane-wave PAW DFT in our DFT code. rev-vdW-DF2 made the structures and vibrations, from starts that learned potentials proposed, and r²SCAN+rVV10, optB88-vdW and RPBE are single points on those structures. optB88-vdW is close kin to rev-vdW-DF2, so their agreement shows little. RPBE has no dispersion, so it binds large fragments too weakly, to the slab and to each other. A star marks what is adsorbed. Energies are electronic, with no zero-point energy unless they say so. PET-MAD ran with D3 dispersion. The slab is Rh48Si48, with its lowest 48 atoms held, in a cell of 1.58 nm² by 27.5 Å, with a dipole correction. Its k-mesh is 2×2 shifted for structures and 2×2 shifted for energies, which are extrapolated from a Gaussian smearing of 0.2 eV. Each energy had a search for lower electronic states. rev-vdW-DF2's also tested for a magnet, and the other methods have spin only where it found one. In a bond or a structure the slab's atoms are marked (s) and the layer's (l), and z is from the slab's highest atom under the layer alone. Atoms count as bonded within 1.22 times the sum of their covalent radii plus 0.1 Å, and hollows of different stacking aren't told apart. Wavenumbers are with the slab held still, so by the reduced mass the stretch of a bond to one of its atoms is too low, by up to about half where that atom is much the lighter. The layer is held still too, so the stretch of a heavy atom's bond to one of its light atoms can be several times too low. The layer's copies are spectators, and whatever the equation names is added to them. Every structure has that same count, which stay whole on the slab but are arranged anew, and its energy is taken against the layer alone, as its own search arranged it, which needn't be the lowest way. What is added can squeeze the spectators into the rest of a small cell, which can cost more than on a wide face at this coverage. Only a metal atom that is added, bare or in a complex, may bond to spectators, and not if one of its ligands is their like. Any other bond to one counts as another species, and so as another step. Whether such a layer would form, or last at a process's temperature, isn't tested here. Each reactant and product is at its lowest found, in a cell of its own with the whole layer. But Rh(CH2CHCH2)(CO)2* was sought by landing the free molecule, so a lower form may lie behind a barrier. A path may pass through such a form, and the values still count from the given one.", "the_layer_alone_in_rev-vdW-DF2": {"copies_by_their_bonds": {"I to 2 Rh and 1 Si": 8, "I to 1 Si": 4}}, "search": "The learned potential PET-MAD began 18 scans and 40 guesses with the bonds half made, tried tops in 64 further arrangements of the spectators, and refined the lowest. DFT tried 3 of its lowest paths, and a lower one may exist. Moves between sites, of the spectators too, are taken to be faster than the step.", "known_errors": ["Against 15 barriers of small molecules on Ru, Rh, Ir and NiAl, derived from measurements (three are those of functionals that match molecular beams, one of them RPBE), the mean absolute error was 0.41 eV (46% of the mean size) in rev-vdW-DF2, 0.50 (55%) in r²SCAN+rVV10, 0.35 (39%) in optB88-vdW and 0.16 (18%) in RPBE. On average rev-vdW-DF2 put the 7 from the gas 0.56 eV (77%) too low, the 5 splittings on the surface 0.29 eV (31%) too low and the 3 recombinations 0.28 eV (22%) too high. In rev-vdW-DF2, 29 differences between them of over 0.2 eV (0.87 on average) were 58% off, and 86% had the right sign. So rev-vdW-DF2 missed our pass mark (0.2 eV and 25%, with differences under 50% off and 85% right in sign). RPBE met it. Trends between faces are barely tested. No measured case had a halogen, a precursor or a large ligand, or was on Mo or a silicide.", "In all 26 whole reactions that were checked against tabulated enthalpies (of metal halides, carbonyls and RuO₄), all four methods put the way from the gaseous precursor to the film too far uphill, by a mean 1.6 to 1.9 eV a molecule (47% to 57% of the mean size). Their spread doesn't show this error, and how it's shared among the steps is unknown.", "That check is of clean faces. Among spectators only two values were checked, water's binding among O on Ru and CO's barrier to burning among O on Rh (with 0.44 of a layer, against the measured 0.5), and the mean absolute error was 0.18 eV (20% of the mean size) in rev-vdW-DF2, 0.33 (37%) in r²SCAN+rVV10, 0.18 (21%) in optB88-vdW and 0.27 (30%) in RPBE. These are too few for a pass.", "A lower arrangement may exist. A fragment that is no step's reactant has seldom had such a start.", "Of 161 random states and tops on covered faces, a search twice as long from another seed found one lower by over 0.1 eV for 29 (18%), by 1.12 eV at most, and only a higher one for 25. It found one for 1 of the 2 that had none.", "In 14 random cases with no spin in the narrower cells, VASP's r²SCAN+rVV10 gave the saddles' heights over their two ends within 0.008 eV of this program's on average (1.0% of their mean size), and 0.04 eV at worst."], "outcome": "The top is a saddle that was converged on DFT's forces, with a negative curvature along its mode. DFT relaxations from its two sides gave the structures before and after it. Those could stop at 0.05 eV/Å, so either may be a shelf and no true minimum.", "top_above_the_reactants_eV": {"covered": {"rev-vdW-DF2": 3.01, "r²SCAN+rVV10": 3.17, "optB88-vdW": 3.1, "RPBE": 3.24, "range": "0.23 eV, 7% of their mean size (0.16 eV without RPBE)"}, "clean": {"rev-vdW-DF2": 1.81, "r²SCAN+rVV10": 1.97, "optB88-vdW": 1.81, "RPBE": 1.72}}, "top_above_the_free_molecule_eV": {"covered": {"rev-vdW-DF2": 2.42, "r²SCAN+rVV10": 2.46, "optB88-vdW": 2.33, "RPBE": 3.59, "range": "1.26 eV, 47% of their mean size (0.13 eV without RPBE)", "signs": "agree"}, "clean": {"rev-vdW-DF2": -1.02, "r²SCAN+rVV10": -1.18, "optB88-vdW": -0.92, "RPBE": 0.68}}, "rise_of_the_top_from_the_clean_face_eV": {"rev-vdW-DF2": 3.44, "r²SCAN+rVV10": 3.64, "optB88-vdW": 3.26, "RPBE": 2.91, "range": "0.73 eV, 22% of their mean size (0.38 eV without RPBE)", "signs": "agree"}, "rates": {"about": "By transition-state theory, at kT/h over the highest in free energy of the top and the two sides, with no tunnelling, diffusion or count of equivalent paths. Where two fragments meet, a constant is per site, and is to be multiplied by both coverages. The adsorbate's atoms vibrate harmonically on a rigid slab, with imaginary modes and those under 50 cm⁻¹ raised to that, which understates the entropy of what is loosely bound. They leave out the layer's own vibrations and the entropy of its arrangements. The products apart have no energy here, so no rise to them is counted.", "°C": [200, 300, 400], "forward": {"rev-vdW-DF2_zero_point_change_to_the_top_eV": -0.24, "rev-vdW-DF2_prefactor_over_the_top_at_300_°C_per_s": "4.1e+12", "log10_rate_constant_per_s": {"rev-vdW-DF2": [-17.0, -11.7, -8.1], "r²SCAN+rVV10": [-18.7, -13.2, -9.3], "optB88-vdW": [-17.9, -12.5, -8.7], "RPBE": [-19.5, -13.8, -9.8], "range": [2.5, 2.1, 1.7], "range_without_RPBE": [1.7, 1.5, 1.2]}}, "from_the_gas": {"about": "Of an ideal gas that is trapped at every collision, and then either leaves or takes this step, on 15 sites a nm². It assumes a free way to where the path begins, which may be a ready hole in the layer, so the real chance may be orders of magnitude lower.", "collisions_per_site_and_s_at_10_Pa": [5700.0, 5200.0, 4800.0], "log10_chance_per_collision_if_the_way_in_is_free": {"rev-vdW-DF2": [-28.7, -24.3, -21.2], "r²SCAN+rVV10": [-29.0, -24.6, -21.5], "optB88-vdW": [-27.7, -23.6, -20.6], "RPBE": [-41.1, -34.6, -30.0], "range": [13.4, 11.0, 9.4], "range_without_RPBE": [1.3, 1.0, 0.9]}}}, "in_rev-vdW-DF2": {"apart": {"Rh(CH2CHCH2)(CO)2*": "it lies clear of the slab"}, "along_the_path": {"before": {"eV_against_the_top_on_the_structures_mesh": -2.93, "parting_C5–H6_Å": 1.1, "bonded": "it lies clear of the slab"}, "top": {"eV_against_the_top_on_the_structures_mesh": 0.0, "parting_C5–H6_Å": 1.96, "bonded": "H to 1 Si"}, "after": {"eV_against_the_top_on_the_structures_mesh": -0.15, "parting_C5–H6_Å": 2.99, "bonded": "H to 1 Si"}}, "at_the_top": {"bonds_to_the_slab_Å": {"H6–Si(s)": [1.61]}, "own_bonds_Å": {"Rh1–C2": 2.19, "Rh1–C5": 2.13, "C2–C5": 1.4, "Rh1–C7": 2.19, "C5–C7": 1.4, "Rh1–C10": 1.89, "C10–O11": 1.15, "Rh1–C12": 1.89, "C12–O13": 1.15}, "bader_charge_e": -0.48, "bader_charges_e": {"Rh1": 0.47, "C2": -0.14, "C5": -0.15, "C7": -0.13, "C10": 0.97, "O11": -1.11, "C12": 0.97, "O13": -1.11}, "work_function_eV": {"the_layer_alone": 4.93, "with_it": 4.96}, "moment_of_the_cell_μB": 0.85, "wavenumbers_cm-1": "459i 15 32 41 44 47 64 82 110 182 249 359 363 389 393 434 446 452 467 523 631 633 727 778 860 878 890 908 990 1116 1346 1405 1454 1994 2035 2932 2944 3073 3081", "to_the_nearest_spectators_Å": ["H6–I(l) 2.78", "H6–I(l) 2.81", "H4–I(l) 2.84"], "structure_Å": "Rh1 0.00 0.00 5.11; C2 -0.48 1.95 4.24; H3 -0.38 2.62 5.11; H4 -1.39 2.11 3.65; C5 0.68 1.42 3.67; H6 0.73 1.22 1.72; C7 1.80 1.02 4.39; H8 2.60 0.45 3.92; H9 2.12 1.62 5.26; C10 0.91 -1.47 5.87; O11 1.49 -2.36 6.32; C12 -1.77 -0.47 5.56; O13 -2.87 -0.76 5.79; Si(s) 0.88 1.29 0.12; I(l) 2.97 -0.36 1.27; I(l) -0.24 3.84 1.40; I(l) -2.59 0.94 1.36"}}, "notes": ["Rh(CH2CHCH2)(CO)2* is bound differently on the clean face (Rh to 4 Rh and 2 Si; C to 1 Si; C to 1 Rh (×2)), so the two faces' values are of unlike states.", "The two faces' tops are bound in unlike ways, so their difference includes a change of path.", "In RPBE the reactant lies above the free molecule at this structure, so barriers and rates from that state mean little there."], "doubts": ["Some of these results are doubtful; see the notes after them."], "notes_on_the_results": {"doubts": ["In rev-vdW-DF2 1 of 5 starts of Rh(CH2CHCH2)(CO)2* didn't stay as they were. The lowest of those bonded to a spectator, or changed or pushed off one, 1.76 eV above the given state."]}, "run_times": ["a search for a fragment's layers with the learned potential PET-MAD (116 atoms): 2,621 s on 16 vCPUs (AMD EPYC).", "anneals by molecular dynamics, and relaxations with a learned potential, and not DFT (108 atoms): 114 s on one shared H100.", "relaxations with a learned potential, and not DFT (108 atoms): 2 s on one shared H100.", "rev-vdW-DF2 relaxation of a slab in our DFT code, 3 runs (108 atoms): 125 to 256 s each on 16 vCPUs (AMD EPYC, Intel Xeon).", "rev-vdW-DF2 single point on a slab in our DFT code, with a search for lower electronic states, 4 runs (108 to 121 atoms): 70 to 1,383 s each on 16 vCPUs (AMD EPYC, Intel Xeon).", "a search for a fragment's poses with the learned potential PET-MAD (109 atoms): 1,769 s on 16 vCPUs (AMD EPYC).", "a search for a step's saddles with the learned potential PET-MAD, 2 runs (109 to 121 atoms): 1,279 to 1,769 s each on 16 vCPUs (AMD EPYC).", "a search for a fragment's poses among spectators with the learned potential PET-MAD (121 atoms): 873 s on 16 vCPUs (AMD EPYC).", "rev-vdW-DF2 search for a saddle and its ends in our DFT code, with the learned potential PET-MAD choosing the steps (121 atoms): 16,428 s on 16 vCPUs (Intel Xeon).", "r²SCAN+rVV10 single point on a slab in our DFT code, with a search for lower electronic states, 2 runs (108 to 121 atoms): 592 to 612 s each on 16 vCPUs (Intel Xeon).", "optB88-vdW single point on a slab in our DFT code, with a search for lower electronic states, 2 runs (108 to 121 atoms): 100 to 750 s each on 16 vCPUs (Intel Xeon).", "RPBE single point on a slab in our DFT code, with a search for lower electronic states, 2 runs (108 to 121 atoms): 34 to 514 s each on 16 vCPUs (AMD EPYC, Intel Xeon).", "rev-vdW-DF2 force constants of an adsorbate by finite differences in our DFT code, 3 runs (121 atoms): 1,567 to 3,259 s each on 16 vCPUs (Intel Xeon)."]}